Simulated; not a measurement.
{"formula": "Nd12Re5C15", "space_group": "P-62m", "property": "plasma frequency and Fermi velocity", "method": {"name": "r²SCAN", "program": "Our DFT code and BoltzTraP2 26.3.1", "known_error": "In our tests on 28 metals, its plasma frequencies missed the measured ones by 13% in the median and were mostly too high, most of all in the magnets Fe and FeSn, at 1.7 and 2.6 times the measured."}, "notes": ["BoltzTraP2 interpolated the bands from 108 irreducible k-points. The sums over the Fermi surface are at 300 K, without spin–orbit coupling. The plasma frequency is Drude's, unscreened. All electrons are taken to have one mean free path λ, which isn't calculated. Correlations that make electrons heavier are left out.", "The remaining notes are on the crystal's structure and ground state.", "Nd is calculated as trivalent, with its 4f electrons held in the core, so their moment and levels are left out. Its PAW file is pslibrary's, regenerated with an added f projector that was set by agreement with VASP.", "The ground state's values with spin–orbit coupling are our DFT code's without it, plus the changes that VASP finds in r²SCAN, since our DFT code can't add it with our PAW files that hold 4f electrons in the core."], "values": {"plasma_frequency_eV": 1.2, "rms_fermi_velocity_1e5_m_per_s": 2.08, "resistivity_times_mean_free_path_1e-16_ohm_m2": 78.7, "lowest_plasma_frequency_eV": 0.99, "highest_plasma_frequency_eV": 1.53, "resistivity_times_mean_free_path_along_best_axis_1e-16_ohm_m2": 53.2, "resistivity_times_mean_free_path_along_worst_axis_1e-16_ohm_m2": 103}, "structure": {"cell": {"a": 11.004, "c": 5.349}, "sites": [["Nd", "3f", 0.2057, 0, 0], ["Nd", "3f", 0.5777, 0, 0], ["Nd", "6k", 0.1867, 0.4573, 0.5], ["Re", "2c", "1/3", "2/3", 0], ["Re", "3g", 0.847, 0, 0.5], ["C", "3g", 0.2058, 0, 0.5], ["C", "3g", 0.5496, 0, 0.5], ["C", "3g", 0.6722, 0, 0.5], ["C", "6j", 0.1901, 0.4757, 0]], "relaxed_in": "r²SCAN", "starting_structure": "a calculated one from the Materials Project"}, "ground_state": {"method": "r²SCAN", "program": "our DFT code", "energy_above_hull_meV_per_atom": 0, "magnetic_order_without_4f_moments": "none"}, "notes_on_the_results": {"notes": ["The plasma frequency is 0.99 eV in the ab plane and 1.53 along c, with a root mean square of 1.20. On their own k-mesh, these sums have 0.22 states per eV and atom at the Fermi level.", "The resistivity times λ is 103 × 10⁻¹⁶ Ω m² in the ab plane and 53.2 along c, with a harmonic mean of 78.7."]}, "run_times": {"this_property": ["Our DFT code, r²SCAN single point with band energies, 5 runs (32 atoms, 128 k-points): from 29 s (bands at 25 k-points) to 3.5 min (bands at 320 k-points) on 16 vCPUs (AMD EPYC), summing to 9.1 min.", "BoltzTraP2, band interpolation and Boltzmann transport, 3 runs (32 atoms, 6 bands): from 3 s (25 irreducible k-points) to 3 s (108 irreducible k-points) on 4 vCPUs (AMD EPYC), summing to 9 s.", "Together these used 2.4 vCPU-hours."]}}